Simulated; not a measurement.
{"formula": "C16H20Cl2N4O4", "space_group": "C2", "property": "relaxed structure and formation energy", "method": {"name": "r²SCAN+rVV10", "program": "dft", "known_error": "On molecular and organic crystals with hydrogen in our tests, none with a Hubbard U, it put 14 formation energies 0.1 eV per atom below their measured enthalpies, and made volumes 5% too small, on average. Its competing phases and elements may have used any of our builds. Put on one zero, their energies agreed within 0.13 meV per atom in nine of ten, but about one magnetic run in fifty ended in another state."}, "notes": ["The hull is built from a list of measured and predicted phases of these elements, in the same method. Most of those were relaxed by a learned potential and then loosely by DFT, which in a few left the potential's cell as it was.", "The formation energy leaves out zero-point energy, which matters with so much hydrogen, and in our tests those of compounds rich in N–H bonds lay 0.06 to 0.19 eV per atom below their measured enthalpies.", "The cohesive energy is relative to free atoms, and not to free molecules.", "An organic compound can lie far above the hull and still keep, since its bonds change only over high barriers.", "The groups are judged by their atoms' distances, and leave out bonds to metals.", "A label such as C1 counts that element's sites, in the structure's order.", "The formation energy is relative to graphite, H₂ molecules, O₂ molecules, N₂ molecules and Cl₂ molecules.", "Our list of phases has no other structure of this formula, so none was compared.", "In a crystal of molecules, the gap in r²SCAN+rVV10 was typically 35 to 45% narrower than by G₀W₀ in our tests."], "structure": {"cell": {"a": 12.986, "b": 7.414, "c": 9.433, "beta": 104.64}, "sites": [["C", "4c", 0.0607, 0, 0.0337], ["C", "4c", 0.0838, 0.9925, 0.1976], ["C", "4c", 0.1194, 0.8756, 0.4199], ["C", "4c", 0.1197, 0.064, 0.433], ["C", "4c", 0.1405, 0.7627, 0.5413], ["C", "4c", 0.1417, 0.1469, 0.5697], ["C", "4c", 0.163, 0.8453, 0.6772], ["C", "4c", 0.1637, 0.034, 0.6909], ["H", "4c", -0.0023, 0.4782, 0.145], ["H", "4c", 0.0952, 0.1245, 0.0017], ["H", "4c", 0.0899, 0.7106, 0.2262], ["H", "4c", 0.0933, 0.2655, 0.2594], ["H", "4c", 0.1064, 0.476, 0.0985], ["H", "4c", 0.1395, 0.6174, 0.5295], ["H", "4c", 0.142, 0.2921, 0.5828], ["H", "4c", 0.178, 0.8514, 0.0096], ["H", "4c", 0.1791, 0.762, 0.7746], ["H", "4c", 0.182, 0.0944, 0.799], ["O", "4c", 0.0757, 0.4815, 0.1839], ["O", "4c", 0.0999, 0.8436, 0.9826], ["N", "4c", 0.097, 0.8383, 0.2722], ["N", "4c", 0.097, 0.131, 0.2912], ["Cl", "4c", 0.1655, 0.4308, 0.911]], "relaxed_in": "r²SCAN+rVV10", "before_relaxation": {"source": "a measured one from the Crystallography Open Database", "space_group": "C2", "cell": {"a": 13.184, "b": 7.513, "c": 9.558, "beta": 104.61}, "sites": [["C", "4c", 0.0597, 0, 0.0333], ["C", "4c", 0.0827, 0.9912, 0.1972], ["C", "4c", 0.1181, 0.8786, 0.4175], ["C", "4c", 0.1188, 0.0627, 0.4295], ["C", "4c", 0.1392, 0.7672, 0.5383], ["C", "4c", 0.1406, 0.1477, 0.5645], ["C", "4c", 0.1605, 0.8502, 0.6712], ["C", "4c", 0.1622, 0.0353, 0.6849], ["H", "4c", 0.0069, 0.4781, 0.156], ["H", "4c", 0.0914, 0.1078, 0.005], ["H", "4c", 0.094, 0.7341, 0.238], ["H", "4c", 0.097, 0.2381, 0.262], ["H", "4c", 0.099, 0.4821, 0.112], ["H", "4c", 0.1382, 0.637, 0.5295], ["H", "4c", 0.14, 0.2777, 0.5741], ["H", "4c", 0.1638, 0.8471, 0.006], ["H", "4c", 0.1752, 0.7769, 0.7586], ["H", "4c", 0.1797, 0.0872, 0.7826], ["O", "4c", 0.0738, 0.481, 0.1853], ["O", "4c", 0.0994, 0.8461, 0.9832], ["N", "4c", 0.0951, 0.8408, 0.2701], ["N", "4c", 0.0963, 0.1295, 0.2881], ["Cl", "4c", 0.1654, 0.4267, 0.915]]}}, "values": {"formation_energy_eV_per_atom": -0.347, "energy_above_hull_meV_per_atom": 168, "cohesive_energy_eV_per_atom": 4.77, "band_gap_eV": 3.74, "gap_is_direct": false, "least_direct_gap_eV": 3.84, "density_g_per_cm3": 1.52, "volume_Å3_per_atom": 9.55, "magnetic_order": "none", "covalent_groups_of_non_metals_per_formula_unit": {"C16H16N4O2": 1, "H2O": 2}, "dimensions_of_bonding": 0, "is_polar": true, "nearest_neighbours_Å": {"H–O": 0.98, "H–N": 1.04, "C–H": 1.08, "C–N": 1.33, "H–Cl": 2.07}, "neighbours": {"C1": "1 H at 1.10 Å, 1 O at 1.40 Å and 2 C at 1.50 and 1.54 Å", "C2": "2 N at 1.33 and 1.34 Å (109° apart) and 1 C at 1.50 Å", "C3 and C4": "1 N at 1.38 to 1.39 Å and 2 C at 1.39 to 1.40 Å", "C5, C6, C7 and C8": "1 H at 1.08 Å and 2 C at 1.38 to 1.40 Å (C–C–C 117 to 122°)", "H1, H5 and H8": "1 O at 0.98 to 0.99 Å, facing 1 Cl at 2.07 to 2.13 Å (O–H···Cl 165 to 173°)", "H2, H6, H7, H9 and H10": "1 C at 1.08 to 1.10 Å", "H3 and H4": "1 N at 1.04 Å, facing 1 O at 1.74 Å (N–H···O 168 to 172°)", "O1": "2 H at 0.99 Å (106° apart)", "O2": "1 H at 0.98 Å and 1 C at 1.40 Å", "N1 and N2": "1 H at 1.04 Å and 2 C at 1.33 to 1.39 Å (C–N–C 109°)", "Cl": "3 H (1 at 2.07, 1 at 2.08 and 1 at 2.13 Å)"}, "lowest_mixture_of_other_formulas": [{"formula": "C", "share_of_atoms": 0.337}, {"formula": "NH4Cl", "space_group": "P-43m", "share_of_atoms": 0.261, "formation_energy_eV_per_atom": -0.706, "structure_is_from": "the Materials Project"}, {"formula": "(NH4)2CO3·H2O", "space_group": "Pnma", "share_of_atoms": 0.185, "formation_energy_eV_per_atom": -0.855, "structure_is_from": "OQMD"}, {"formula": "NH3·H2O", "space_group": "Pbca", "share_of_atoms": 0.152, "formation_energy_eV_per_atom": -0.675}, {"formula": "H2O", "space_group": "R-3", "share_of_atoms": 0.065, "formation_energy_eV_per_atom": -1.067, "structure_is_from": "the Materials Project"}], "energy_above_that_mixture_meV_per_atom": 168}, "measured": ["Measured at 180 K: a = 13.184 Å, b = 7.513 Å, c = 9.558 Å and β = 104.61° (Delval et al., New Journal of Chemistry, 2008; COD 7051840). The relaxed volume is 4.1% smaller. In the measured cell, the relaxed fractional coordinates put every atom but H within 0.07 Å of its measured place, and every H within 0.22 Å. A measured place of H is often rough, above all where it was found with X-rays, which hardly see H and put it too near the atom that it is bonded to.", "Measured: volume 9.96 Å³/atom (180 K, diffraction)."], "notes_on_the_results": {"notes": ["DFT reaches this structure both by itself and after a learned potential has taken the relaxation's first steps. No distortion of lower symmetry was looked for, except any that an order of spins or orbitals brings, so the crystal may be unstable against one.", "The strongest bonds, judged by their lengths, form separate C₁₆H₁₆O₂N₄ and H₂O groups and single Cl atoms, and the shortest contact between those is H–O at 1.74 Å. Between atoms other than H it is O–N at 2.77 Å.", "No moments survive from a start with parallel spins.", "The band gap is indirect, from the zone-boundary point k = (0.5, 0.5, 0) to the zone-boundary point k = (0, 0, 0.5). The least direct gap lies at the zone-boundary point k = (0, 0, 0.5). Here k is in the reciprocal axes of the conventional cell."]}, "run_times": {"relaxation_and_ground_state": ["The learned potential PET-MAD, first guess at the structure, which DFT may not use (46 atoms): 36 s on 4 vCPUs (AMD EPYC).", "r²SCAN+rVV10 single point, 2 runs (46 atoms, 3×3×3 k-mesh, spin-polarised): 13 to 16 s each on 16 vCPUs (AMD EPYC).", "r²SCAN+rVV10 relaxation, 4 runs (46 atoms): from 15 s (18 k-points, 7 steps) to 31 s (3×3×3 k-mesh, 12 steps) on 16 vCPUs (AMD EPYC), summing to 85 s.", "r²SCAN+rVV10 single point with band energies, 2 runs (46 atoms, 3×3×3 k-mesh): 22 s (bands at 77 k-points) and 22 s (bands at 57 k-points) on 16 vCPUs (AMD EPYC).", "Together these used 45 vCPU-minutes."]}}